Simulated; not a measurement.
{"formula": "LaCoF5", "space_group": "C2/c", "property": "magnetic ground state among collinear orders", "method": {"name": "r²SCAN+U (U = 2.3 eV on Co)", "program": "dft", "known_error": "On oxides and halides with a U in our tests, it told rightly whether a magnet has a net moment or is an antiferromagnet in 158 of 184, missed measured ordered moments by 0.3 μB on average, and gave an order to 10 of 11 that really have none. Its competing phases and elements may have used any of our builds. Put on one zero, their energies agreed within 0.13 meV per atom in nine of ten, but about one magnetic run in fifty ended in another state."}, "notes": ["The moments are spins alone, and a site's is that within a sphere whose radius is about 0.4 of its atom's shortest bond.", "In our tests on five chlorides and bromides, the gap in r²SCAN with a U was up to 1.5 eV too narrow. We have tested no fluoride, whose gap may be several eV too narrow."], "caution": "Some of these results are doubtful; see the notes after them.", "values": {"magnetic_order": "antiferromagnetic", "kind_of_order_is_decided_in_this_method": true, "net_moment_μB_per_formula_unit": 0.0, "site_moments_μB": {"Co": [2.62, -2.62]}, "list_of_orders": [{"order": "spins opposed in all of the Co–Co pairs at 3.98 Å, all at 5.78 Å and none at 5.80 Å", "energy_meV_per_magnetic_atom": -9.7}, {"order": "the ground state's order (spins opposed in all of the Co–Co pairs at 3.98 Å, none at 5.78 Å and all at 5.80 Å)", "energy_meV_per_magnetic_atom": -9.7}, {"order": "spins opposed in all of the Co–Co pairs at 3.98 Å, half at 5.78 Å and half at 5.80 Å", "energy_meV_per_magnetic_atom": -9.7}, {"order": "spins opposed in half of the Co–Co pairs at 3.98 Å, all at 5.78 Å and half at 5.80 Å", "energy_meV_per_magnetic_atom": -4.9}, {"order": "parallel spins", "energy_meV_per_magnetic_atom": 0}]}, "structure": {"cell": {"a": 9.355, "b": 6.788, "c": 7.965, "beta": 114.84}, "sites": [["La", "4e", 0, 0.444, 0.25], ["Co", "4a", 0, 0, 0], ["F", "4e", 0, 0.0894, 0.25], ["F", "8f", 0.01, 0.3043, 0.9695], ["F", "8f", 0.2322, 0.0222, 0.6201]], "relaxed_in": "r²SCAN+U (U = 2.3 eV on Co)", "starting_structure": "a calculated one from the Alexandria database"}, "ground_state": {"method": "r²SCAN+U", "program": "dft", "energy_above_hull_meV_per_atom": 106}, "notes_on_the_results": {"notes": ["By their coarse meshes of k-points, the list's energies can be several meV off.", "Spins are opposed in all of the Co–Co pairs at 3.98 Å. The spins form alternating (001) layers, 3.6 Å apart. The pairs that F bridges at over 140° are Co–F–Co at 3.98 Å (146°), all opposed.", "This is the lowest state found from nine collinear starts. The list's distances and energies, per Co, are from rougher runs with fewer k-points, on the structure relaxed from parallel spins. With the full k-points, and relaxed only where that promised a gain, this state lies 9.7 meV per Co below parallel spins. Relaxing this order promised next to no gain, so its structure is the one to which the parallel start relaxed. The list leaves out further states, from −4.9 up.", "The electrons with a U may settle in several states, and this is the lowest that a search found in this cell."]}}